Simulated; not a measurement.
{"material": "Cr(110) on Sc₂Si₂O₇(111) (thortveitite structure)", "family": "metal films on oxides and halides", "design": {"metal": "Cr(110)", "substrate": "Sc2Si2O7(111)"}, "interface": "Cr(110) on Sc₂Si₂O₇(111) (thortveitite structure)", "metal_structure": "bcc", "model": "A clean film on a clean face, at 0 K. It is strained to a common cell with at least six of its atoms to a layer, and never to a smaller one or a multiple of that, even where the two lattices match, so it usually meets the face at many different sites. The work of adhesion is the work to part them, or twice the metal's surface energy if that is less. The contact angle follows from it by the Young–Dupré equation.", "method": "r²SCAN+rVV10 with PAW at 450 eV, in our DFT code. The learned potential PET-MAD searched for the face's reconstruction and the film's placing, and DFT relaxed the lowest that it found, with the ceramic's lower half held and the film's outer layers rigid. There is no dipole correction. Each material's crystal and surface energy, and an insulator's band edges, were calculated once beforehand, and aren't among this design's timed runs.", "check_against_measurements": {"summary": "The work of adhesion was compared with published wetting, mostly read at second hand (Harding 1970, Ogino 1973, Li 1992, Gladkikh 2015, and others). Nearly all is of liquid drops, whose works were divided by 0.78, the median ratio of the liquids' measured tensions to the calculated surface energies. On 46 pairs, changes were 0.73 J/m² off, against 0.84 for predicting none, but changes of substrate alone were no better than predicting none, and Fe, Co and Ni on silica came out about 1 J/m² too low. So the least change is supported only for a change of metal. A single contact angle, fitted to all pairs, does better, at 0.60. Pairs that reacted in the laboratory were left out, though some are allowed here, such as Ti on MgO. The angle was not scored, and the height and the barrier are unchecked. Three pairs that were found later, on Y₂O₃ and BaTiO₃, were missed by 0.4 to 0.6 J/m², and leave those figures nearly as they are. Only 16 of the listed crystals were compared, so the rest are unchecked, as are films of Sb, Bi and compounds.", "properties": {"work of adhesion": {"bar": "missed, with an error in a change of 0.73 J/m² where at most 0.45 was allowed, and 73% of signs right where 80% were needed", "least_change_taken_as_resolved": "0.8 J/m²"}}, "failed": {"a work of adhesion's change between two substrates": "an error in a change of 0.68 J/m², against a bar of 0.45 and 0.60 for predicting no change"}}, "warnings": ["This method makes chromium far too magnetic, with 2.4 to 2.8 μB inside test films and a lattice constant of 2.945 Å in our DFT code, and 2.7 μB and 2.950 Å for the crystal in VASP, against a measured 0.62 μB and 2.884 Å (as quoted by Harris-Lee et al. 2021, arXiv:2103.02532). Held nonmagnetic, in cells of other strains, its surface energy was a quarter higher, and its work to part about 0.1 J/m² higher on three oxides and 1.0 higher on one nitride. So its values needn't be real chromium's.", "The pair was screened for reactions by a potential with no spin, which can miss this metal's."], "caution": "Some of these results are doubtful; see the notes after them.", "work_of_adhesion_J_per_m2": 1.64, "work_to_part_J_per_m2": 1.64, "work_to_part_before_sides_relax_J_per_m2": 4.03, "work_to_part_by_PET_MAD_J_per_m2": 1.58, "given_back_as_sides_relax_J_per_m2": {"film": 0.14, "ceramic": 2.25}, "contact_angle_degrees": 118, "metal_surface_energy_J_per_m2": 3.13, "ceramic_surface_energy_mean_of_both_faces_J_per_m2": 1.45, "first_layer_above_highest_ceramic_atom_angstrom": 1.34, "first_layer_to_nearest_ceramic_atom": {"Cr–O": {"least_angstrom": 1.92, "mean_angstrom": 2.4, "film_atoms": 20, "film_atoms_near_the_least": 10, "near_means_within_angstrom": 0.35}, "Cr–Sc": {"least_angstrom": 2.62, "mean_angstrom": 3.39, "film_atoms": 20, "film_atoms_near_the_least": 7, "near_means_within_angstrom": 0.35}, "Cr–Si": {"least_angstrom": 2.46, "mean_angstrom": 3.18, "film_atoms": 20, "film_atoms_near_the_least": 6, "near_means_within_angstrom": 0.35}}, "in_the_top_angstrom_of_a_cell_of_the_bare_face": "4 O, 1 Sc and 1 Si", "area_angstrom2": 120.5, "film_principal_strains": [0.0482, -0.0627], "angle_as_laid_between_film_shortest_in_plane_bond_and_face_shortest_repeat_degrees": 0.0, "k_mesh": [5, 1, 1], "electron_barrier_with_HSE06_edges_eV": 1.83, "ceramic_HSE06_gap_on_its_mesh_eV": 6.42, "barrier_range_over_the_middle_atoms_eV": 0.36, "barrier_definition": "The bulk's HSE06 conduction edge, lined up on the electrostatic potential at the slab's middle atoms, less the slab's r²SCAN+rVV10 Fermi level. The range is the span of those atoms' line-ups. That span is between single sites of a thin, relaxed slab, and isn't the mean's error. In 173 test designs the innermost atoms alone moved the mean by at most about 0.25 eV.", "bulk_HSE06_and_r2SCAN_edges_seconds_on_16_CPUs": 15, "crystals": ["Sc₂Si₂O₇ is indexed in C2/m, with a = 6.503 Å, b = 8.477 Å, c = 4.677 Å, β = 102.8°, as DFT relaxed it. It started from the Crystallography Open Database's entry 1528085, which PET-MAD relaxed first."], "structure_relaxed_by_PET_MAD": {"cell_angstrom": [[5.342, 0.0, 0.0], [-2.266, 22.561, 0.0], [0.0, 0.0, 26.868]], "elements": ["O", "O", "O", "O", "O", "O", "Sc", "Sc", "Sc", "Si", "Si", "Si", "O", "O", "O", "O", "O", "O", "O", "O", "O", "Si", "Si", "Si", "Sc", "Sc", "Sc", "O", "O", "O", "O", "O", "O", "O", "O", "O", "O", "O", "O", "Sc", "Sc", "Sc", "Si", "Si", "Si", "O", "O", "O", "O", "O", "O", "O", "O", "O", "Si", "Si", "Si", "Sc", "Sc", "Sc", "O", "O", "O", "O", "O", "O", "O", "O", "O", "O", "O", "O", "Sc", "Sc", "Sc", "Si", "Si", "Si", "O", "O", "O", "O", "O", "O", "O", "O", "O", "Si", "Si", "Si", "Sc", "Sc", "Sc", "O", "O", "O", "O", "O", "O", "Cr", "Cr", "Cr", "Cr", "Cr", "Cr", "Cr", "Cr", "Cr", "Cr", "Cr", "Cr", "Cr", "Cr", "Cr", "Cr", "Cr", "Cr", "Cr", "Cr", "Cr", "Cr", "Cr", "Cr", "Cr", "Cr", "Cr", "Cr", "Cr", "Cr", "Cr", "Cr", "Cr", "Cr", "Cr", "Cr", "Cr", "Cr", "Cr", "Cr", "Cr", "Cr", "Cr", "Cr", "Cr", "Cr", "Cr", "Cr", "Cr", "Cr", "Cr", "Cr", "Cr", "Cr", "Cr", "Cr", "Cr", "Cr", "Cr", "Cr", "Cr", "Cr", "Cr", "Cr", "Cr", "Cr", "Cr", "Cr", "Cr", "Cr", "Cr", "Cr", "Cr", "Cr", "Cr", "Cr", "Cr", "Cr", "Cr", "Cr"], "positions_angstrom": [[1.073, 7.024, 5.5], [0.318, 14.544, 5.5], [-0.438, 22.064, 5.5], [0.232, 3.63, 5.749], [-0.524, 11.15, 5.749], [-1.279, 18.67, 5.749], [1.671, 4.913, 6.073], [0.916, 12.433, 6.073], [0.16, 19.953, 6.073], [2.969, 0.264, 6.412], [2.214, 7.785, 6.412], [1.458, 15.305, 6.412], [3.117, 6.454, 6.745], [2.362, 13.975, 6.745], [1.606, 21.495, 6.745], [4.245, 1.321, 6.229], [3.49, 8.841, 6.229], [2.735, 16.361, 6.229], [3.025, 3.629, 6.473], [2.27, 11.149, 6.473], [1.514, 18.669, 6.473], [4.458, 2.968, 6.692], [3.702, 10.488, 6.692], [2.947, 18.008, 6.692], [-0.407, 7.149, 7.118], [-1.162, 14.669, 7.118], [-1.918, 22.189, 7.118], [1.961, 0.955, 7.489], [1.205, 8.476, 7.489], [0.45, 15.996, 7.489], [0.692, 5.547, 7.778], [-0.064, 13.067, 7.778], [-0.819, 20.587, 7.778], [4.944, 2.961, 8.274], [4.188, 10.481, 8.274], [3.433, 18.001, 8.274], [5.195, 0.275, 9.023], [4.439, 7.796, 9.023], [3.684, 15.316, 9.023], [1.249, 1.953, 9.075], [0.494, 9.473, 9.075], [-0.262, 16.993, 9.075], [1.313, 5.262, 9.255], [0.558, 12.782, 9.255], [-0.198, 20.302, 9.255], [2.206, 3.898, 9.331], [1.45, 11.418, 9.331], [0.695, 18.939, 9.331], [2.259, 6.495, 9.672], [1.504, 14.016, 9.672], [0.748, 21.536, 9.672], [3.08, 1.532, 10.216], [2.352, 9.094, 10.082], [1.549, 16.558, 10.19], [3.992, 0.182, 10.074], [3.218, 7.711, 10.078], [2.486, 15.215, 10.092], [4.013, 3.507, 10.202], [3.276, 11.003, 10.138], [2.474, 18.505, 10.173], [0.058, 5.131, 10.282], [-0.679, 12.668, 10.318], [-1.471, 20.141, 10.294], [0.276, 2.288, 10.944], [-0.489, 9.859, 10.914], [-1.29, 17.291, 10.918], [3.737, 7.336, 11.578], [3.041, 14.778, 11.566], [2.376, 22.342, 11.515], [3.652, 4.418, 12.094], [3.064, 11.79, 12.129], [1.876, 19.431, 12.092], [-0.033, 5.908, 12.213], [-1.034, 13.297, 12.316], [-1.865, 20.78, 12.247], [0.648, 2.361, 12.526], [0.066, 9.244, 12.293], [-1.118, 17.301, 12.538], [1.819, 1.435, 13.126], [0.816, 7.83, 12.081], [-0.003, 16.298, 13.146], [1.099, 3.932, 12.692], [1.383, 10.129, 12.737], [-0.725, 18.893, 12.775], [1.913, 6.033, 13.353], [0.87, 12.896, 13.008], [0.056, 21.197, 12.847], [2.575, 4.495, 13.343], [1.912, 11.603, 13.314], [0.714, 19.689, 13.28], [3.465, 0.394, 13.072], [2.582, 7.996, 13.118], [1.746, 15.283, 13.12], [4.724, 2.103, 13.522], [4.382, 9.23, 13.574], [2.84, 16.965, 13.323], [4.718, 6.434, 14.157], [3.266, 14.058, 14.134], [2.811, 21.996, 14.123], [5.526, 3.332, 15.414], [7.396, 1.254, 15.398], [9.032, 5.594, 15.514], [5.322, 10.231, 15.398], [7.22, 7.993, 15.707], [3.455, 12.46, 15.365], [5.423, 16.842, 15.354], [7.248, 14.613, 15.57], [3.568, 19.144, 15.459], [6.97, 21.277, 15.48], [8.162, 3.474, 15.534], [4.783, 1.182, 15.383], [6.36, 5.927, 15.269], [8.012, 10.269, 15.481], [4.509, 8.014, 15.349], [6.121, 12.487, 15.35], [8.044, 16.979, 15.368], [4.528, 14.732, 15.46], [6.187, 19.203, 15.574], [4.285, 21.462, 15.324], [7.282, 4.542, 17.327], [9.173, 2.242, 17.341], [5.458, 6.805, 17.362], [7.164, 11.315, 17.307], [9.027, 9.07, 17.364], [5.345, 13.553, 17.293], [7.103, 18.028, 17.361], [3.604, 15.812, 17.315], [5.21, 20.331, 17.372], [3.425, 22.558, 17.291], [6.465, 2.251, 17.29], [6.068, 22.569, 17.299], [4.692, 4.536, 17.279], [6.278, 9.075, 17.359], [8.193, 6.771, 17.368], [4.515, 11.303, 17.303], [6.242, 15.841, 17.332], [8.04, 13.534, 17.369], [4.386, 18.054, 17.333], [7.932, 20.315, 17.336], [5.579, 3.4, 19.286], [7.408, 1.144, 19.286], [9.092, 5.656, 19.286], [5.434, 10.168, 19.286], [7.263, 7.912, 19.286], [3.604, 12.424, 19.286], [5.288, 16.936, 19.286], [7.117, 14.68, 19.286], [3.459, 19.192, 19.286], [6.972, 21.448, 19.286], [8.25, 3.4, 19.286], [4.738, 1.144, 19.286], [6.421, 5.656, 19.286], [8.105, 10.168, 19.286], [4.592, 7.912, 19.286], [6.275, 12.424, 19.286], [7.959, 16.936, 19.286], [4.446, 14.68, 19.286], [6.13, 19.192, 19.286], [4.3, 21.448, 19.286], [7.336, 4.528, 21.368], [9.165, 2.272, 21.368], [5.506, 6.784, 21.368], [7.19, 11.296, 21.368], [9.019, 9.04, 21.368], [5.361, 13.552, 21.368], [7.044, 18.064, 21.368], [3.532, 15.808, 21.368], [5.215, 20.32, 21.368], [3.386, 22.576, 21.368], [6.494, 2.272, 21.368], [6.057, 22.576, 21.368], [4.665, 4.528, 21.368], [6.348, 9.04, 21.368], [8.177, 6.784, 21.368], [4.519, 11.296, 21.368], [6.203, 15.808, 21.368], [8.032, 13.552, 21.368], [4.373, 18.064, 21.368], [7.886, 20.32, 21.368]]}, "structure_relaxed_by_DFT": {"cell_angstrom": [[5.342, 0.0, 0.0], [-2.266, 22.561, 0.0], [0.0, 0.0, 26.868]], "elements": ["O", "O", "O", "O", "O", "O", "Sc", "Sc", "Sc", "Si", "Si", "Si", "O", "O", "O", "O", "O", "O", "O", "O", "O", "Si", "Si", "Si", "Sc", "Sc", "Sc", "O", "O", "O", "O", "O", "O", "O", "O", "O", "O", "O", "O", "Sc", "Sc", "Sc", "Si", "Si", "Si", "O", "O", "O", "O", "O", "O", "O", "O", "O", "Si", "Si", "Si", "Sc", "Sc", "Sc", "O", "O", "O", "O", "O", "O", "O", "O", "O", "O", "O", "O", "Sc", "Sc", "Sc", "Si", "Si", "Si", "O", "O", "O", "O", "O", "O", "O", "O", "O", "Si", "Si", "Si", "Sc", "Sc", "Sc", "O", "O", "O", "O", "O", "O", "Cr", "Cr", "Cr", "Cr", "Cr", "Cr", "Cr", "Cr", "Cr", "Cr", "Cr", "Cr", "Cr", "Cr", "Cr", "Cr", "Cr", "Cr", "Cr", "Cr", "Cr", "Cr", "Cr", "Cr", "Cr", "Cr", "Cr", "Cr", "Cr", "Cr", "Cr", "Cr", "Cr", "Cr", "Cr", "Cr", "Cr", "Cr", "Cr", "Cr", "Cr", "Cr", "Cr", "Cr", "Cr", "Cr", "Cr", "Cr", "Cr", "Cr", "Cr", "Cr", "Cr", "Cr", "Cr", "Cr", "Cr", "Cr", "Cr", "Cr", "Cr", "Cr", "Cr", "Cr", "Cr", "Cr", "Cr", "Cr", "Cr", "Cr", "Cr", "Cr", "Cr", "Cr", "Cr", "Cr", "Cr", "Cr", "Cr", "Cr"], "positions_angstrom": [[1.073, 7.024, 5.5], [0.318, 14.544, 5.5], [-0.438, 22.064, 5.5], [0.232, 3.63, 5.749], [-0.524, 11.15, 5.749], [-1.279, 18.67, 5.749], [1.671, 4.913, 6.073], [0.916, 12.433, 6.073], [0.16, 19.953, 6.073], [2.969, 0.264, 6.412], [2.214, 7.785, 6.412], [1.458, 15.305, 6.412], [3.117, 6.454, 6.745], [2.362, 13.975, 6.745], [1.606, 21.495, 6.745], [4.245, 1.321, 6.229], [3.49, 8.841, 6.229], [2.735, 16.361, 6.229], [3.025, 3.629, 6.473], [2.27, 11.149, 6.473], [1.514, 18.669, 6.473], [4.458, 2.968, 6.692], [3.702, 10.488, 6.692], [2.947, 18.008, 6.692], [-0.407, 7.149, 7.118], [-1.162, 14.669, 7.118], [-1.918, 22.189, 7.118], [1.961, 0.955, 7.489], [1.205, 8.476, 7.489], [0.45, 15.996, 7.489], [0.692, 5.547, 7.778], [-0.064, 13.067, 7.778], [-0.819, 20.587, 7.778], [4.944, 2.961, 8.274], [4.188, 10.481, 8.274], [3.433, 18.001, 8.274], [5.195, 0.275, 9.023], [4.439, 7.796, 9.023], [3.684, 15.316, 9.023], [1.249, 1.953, 9.075], [0.494, 9.473, 9.075], [-0.262, 16.993, 9.075], [1.313, 5.262, 9.255], [0.558, 12.782, 9.255], [-0.198, 20.302, 9.255], [2.206, 3.898, 9.331], [1.45, 11.418, 9.331], [0.695, 18.939, 9.331], [2.259, 6.495, 9.672], [1.504, 14.016, 9.672], [0.748, 21.536, 9.672], [3.084, 1.531, 10.189], [2.35, 9.094, 10.062], [1.537, 16.559, 10.155], [3.997, 0.179, 10.082], [3.216, 7.712, 10.084], [2.478, 15.224, 10.092], [4.016, 3.502, 10.242], [3.273, 11.015, 10.184], [2.474, 18.513, 10.183], [0.054, 5.129, 10.28], [-0.686, 12.667, 10.308], [-1.492, 20.124, 10.233], [0.285, 2.271, 10.944], [-0.502, 9.838, 10.896], [-1.31, 17.264, 10.883], [3.731, 7.343, 11.58], [3.035, 14.796, 11.561], [2.43, 22.351, 11.491], [3.624, 4.408, 12.1], [3.058, 11.823, 12.138], [1.964, 19.352, 12.05], [-0.061, 5.906, 12.24], [-1.036, 13.336, 12.323], [-1.789, 20.766, 12.204], [0.648, 2.303, 12.539], [0.073, 9.224, 12.272], [-1.088, 17.287, 12.495], [1.86, 1.404, 13.12], [0.816, 7.804, 12.052], [0.056, 16.282, 13.031], [1.069, 3.892, 12.712], [1.417, 10.094, 12.666], [-0.66, 18.862, 12.727], [1.896, 6.035, 13.371], [0.847, 12.864, 13.024], [0.167, 21.14, 12.644], [2.537, 4.478, 13.353], [1.9, 11.568, 13.326], [0.78, 19.663, 13.198], [3.512, 0.288, 13.072], [2.571, 8.014, 13.11], [1.786, 15.274, 13.146], [4.736, 1.949, 13.513], [4.398, 9.218, 13.55], [2.911, 16.957, 13.354], [4.665, 6.401, 14.157], [3.3, 14.033, 14.132], [2.807, 21.509, 13.969], [5.499, 3.538, 15.526], [7.329, 1.302, 15.337], [8.939, 5.678, 15.577], [5.259, 10.265, 15.406], [7.15, 8.046, 15.762], [3.419, 12.518, 15.46], [5.396, 16.976, 15.35], [7.141, 14.699, 15.701], [3.427, 19.259, 15.566], [6.91, 21.416, 15.498], [8.093, 3.535, 15.633], [4.597, 1.283, 15.517], [6.28, 5.901, 15.276], [7.885, 10.29, 15.547], [4.432, 8.014, 15.39], [6.076, 12.498, 15.441], [7.976, 16.979, 15.407], [4.511, 14.779, 15.549], [6.071, 19.238, 15.616], [4.241, 21.613, 15.455], [7.218, 4.636, 17.618], [9.064, 2.352, 17.616], [5.379, 6.873, 17.625], [7.065, 11.383, 17.586], [8.932, 9.144, 17.628], [5.27, 13.627, 17.611], [6.989, 18.118, 17.611], [3.51, 15.896, 17.605], [5.143, 20.417, 17.614], [3.303, 22.665, 17.572], [6.399, 2.353, 17.607], [5.974, 22.661, 17.573], [4.59, 4.625, 17.602], [6.203, 9.143, 17.639], [8.097, 6.865, 17.625], [4.411, 11.383, 17.58], [6.162, 15.895, 17.615], [7.964, 13.615, 17.66], [4.318, 18.132, 17.596], [7.815, 20.397, 17.625], [5.494, 3.483, 19.71], [7.324, 1.227, 19.71], [9.007, 5.739, 19.71], [5.349, 10.251, 19.71], [7.178, 7.995, 19.71], [3.52, 12.507, 19.71], [5.203, 17.019, 19.71], [7.032, 14.763, 19.71], [3.374, 19.275, 19.71], [6.887, 21.531, 19.71], [8.165, 3.483, 19.71], [4.653, 1.227, 19.71], [6.336, 5.739, 19.71], [8.02, 10.251, 19.71], [4.507, 7.995, 19.71], [6.19, 12.507, 19.71], [7.874, 17.019, 19.71], [4.361, 14.763, 19.71], [6.045, 19.275, 19.71], [4.216, 21.531, 19.71], [7.251, 4.611, 21.792], [9.08, 2.355, 21.792], [5.422, 6.867, 21.792], [7.105, 11.379, 21.792], [8.934, 9.123, 21.792], [5.276, 13.635, 21.792], [6.959, 18.147, 21.792], [3.447, 15.891, 21.792], [5.13, 20.403, 21.792], [3.301, 22.659, 21.792], [6.409, 2.355, 21.792], [5.972, 22.659, 21.792], [4.58, 4.611, 21.792], [6.263, 9.123, 21.792], [8.092, 6.867, 21.792], [4.434, 11.379, 21.792], [6.118, 15.891, 21.792], [7.947, 13.635, 21.792], [4.288, 18.147, 21.792], [7.801, 20.403, 21.792]]}, "notes_on_the_results": {"warnings": ["This interface has reacted: the film has pulled 1 O out of place, breaking each one's shortest bond to the ceramic. So these works are not those of an intact interface.", "The ceramic's top, from which the height is taken, is at its highest O, and 0.36 Å above the bare face's. Of the atoms in its outer 1 Å, 7 of 14 O have risen by 0.14 to 0.86 Å, 3 of 3 Si have risen by 0.33 to 0.48 Å, 5 of 14 O have sunk by 0.18 to 0.84 Å and 2 of 3 Sc have sunk by 0.13 to 0.16 Å. The rest have kept their heights within 0.1 Å."]}, "run_times": ["search of a film's placings with PET-MAD (179 atoms): 320 s on 16 vCPUs (AMD EPYC).", "r²SCAN+rVV10 relaxation of a slab in our DFT code (179 atoms): 2,468 s on 60 vCPUs (Intel Xeon).", "r²SCAN+rVV10 relaxation of a slab in our DFT code, 7 runs (80 to 99 atoms): 175 to 872 s each on 16 vCPUs (AMD EPYC, Intel Xeon).", "r²SCAN+rVV10 levels of a slab in our DFT code (179 atoms): 184 s on 60 vCPUs (AMD EPYC)."]}